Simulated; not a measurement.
{"formula": "Sb2F7", "space_group": "P2_1/m", "property": "band gap under pressure", "method": {"name": "r²SCAN+rVV10, from cells of slightly less and more volume with the shape and atoms relaxed, at 0 K", "program": "dft", "known_error": "In our tests of r²SCAN on nine mostly stiff crystals without moments, the gap's dE/d ln V was on average 1.0 eV from the measured one and its dE/dP 7 meV per GPa, though a soft crystal's error per GPa can be many times that."}, "notes": ["Its molecules, chains or layers are only weakly bound to one another, so the modulus, and any slope per GPa, is rough.", "The slopes leave out spin–orbit coupling, which can change them.", "The remaining notes are on the crystal's structure and ground state.", "The gap of a halide in r²SCAN+rVV10 is typically 25 to 35% too narrow, by our tests."], "structure": {"cell": {"a": 4.664, "b": 10.726, "c": 10.687, "beta": 95.44}, "sites": [["Sb", "2e", 0.0788, 0.25, 0.4776], ["Sb", "2e", 0.6478, 0.25, 0.0795], ["Sb", "4f", 0.3055, 0.5608, 0.2274], ["F", "2e", 0.3424, 0.25, 0.624], ["F", "2e", 0.3667, 0.25, 0.935], ["F", "2e", 0.8087, 0.25, 0.3344], ["F", "2e", 0.8511, 0.25, 0.7868], ["F", "4f", 0.0905, 0.0091, 0.7829], ["F", "4f", 0.1367, 0.6246, 0.4476], ["F", "4f", 0.2434, 0.5803, 0.0414], ["F", "4f", 0.2955, 0.1241, 0.4062], ["F", "4f", 0.367, 0.129, 0.1512]], "relaxed_in": "r²SCAN+rVV10", "starting_structure": "a calculated one from the Materials Project"}, "values": {"gap_slope_with_pressure_meV_per_GPa": -152, "gap_slope_with_log_volume_eV": 3.88, "least_direct_gap_slope_with_log_volume_eV": 3.42, "hydrostatic_bulk_modulus_GPa": 25.6}, "ground_state": {"method": "r²SCAN+rVV10", "program": "dft", "energy_above_hull_meV_per_atom": 0, "band_gap_eV": 4.47, "band_gap_with_spin_orbit_eV": 4.47, "magnetic_order": "none"}, "notes_on_the_results": {"notes": ["With 2% less and more volume (steps of 0.02 in ln V), and the shape and atoms relaxed, the pressure changes by +0.55 and −0.47 GPa, which is a bulk modulus of 25.6 GPa. Each 1% of volume changes a by 0.48%, b by 0.27% and c by 0.25%, and the angles too.", "The r²SCAN+rVV10 gap changes by −78 meV when squeezed and by +77 meV when stretched, so dE/d ln V is 3.88 eV and dE/dP is −151.7 meV per GPa.", "The least direct gap changes by −69 meV when squeezed and by +68 meV when stretched, so its dE/d ln V is 3.42 eV and its dE/dP is −134.0 meV per GPa."]}, "run_times": {"this_property": ["r²SCAN+rVV10 relaxation in a fixed cell, 9 runs (36 atoms, 72 k-points): from 19 s (1 step) to 1.9 min (10 steps) on 16 vCPUs (AMD EPYC), summing to 9.7 min.", "r²SCAN+rVV10 single point with band energies, 3 runs (36 atoms, 20 k-points, bands at 28 k-points): 14 to 16 s each on 16 vCPUs (AMD EPYC), summing to 45 s.", "Together these used 2.8 vCPU-hours."]}}